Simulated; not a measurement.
{"formula": "Ca8PtZn2", "space_group": "Cm", "property": "relaxed structure and formation energy", "method": {"name": "r²SCAN", "program": "dft", "known_error": "On alloys and other crystals with few anions or none in our tests, it missed measured formation enthalpies by 0.05 eV per atom and volumes by 1.5% on average. Its competing phases and elements may have used any of our builds. Put on one zero, their energies agreed within 0.13 meV per atom in nine of ten, but about one magnetic run in fifty ended in another state."}, "notes": ["A learned potential took the relaxation's first steps, and DFT finished it. No distortion of lower symmetry was looked for, except any that an order of spins or orbitals brings, so the crystal may be unstable against one.", "The values with spin–orbit coupling rest on a further run, with no atom moved. All the others leave it out.", "The hull is built from a list of measured and predicted phases of these elements, in the same method. Most of those were relaxed by a learned potential and then loosely by DFT, which in a few left the potential's cell as it was.", "In our tests the cohesive energies of 22 transition metals missed by 0.4 eV per atom on average, and a compound carries its elements' errors in proportion.", "The states at the Fermi level are averaged over about 0.1 eV.", "A label such as Ca1 counts that element's sites, in the structure's order.", "The formation energy is relative to fcc Ca, fcc Pt and hcp Zn.", "Our list of phases has no other structure of this formula, so none was compared."], "values": {"formation_energy_eV_per_atom": -0.255, "energy_above_hull_meV_per_atom": 74, "cohesive_energy_eV_per_atom": 2.55, "band_gap_eV": 0.0, "states_at_fermi_level_per_eV_per_atom": 0.76, "unenhanced_sommerfeld_coefficient_mJ_per_K2_per_mol_of_atoms": 1.79, "density_g_per_cm3": 2.97, "volume_Å3_per_atom": 32.88, "magnetic_order": "none", "formation_energy_with_spin_orbit_eV_per_atom": -0.247, "band_gap_with_spin_orbit_eV": 0.0, "states_at_fermi_level_with_spin_orbit_per_eV_per_atom": 0.77, "dimensions_of_bonding": 3, "is_polar": true, "nearest_neighbours_Å": {"Ca–Pt": 2.97, "Ca–Zn": 3.02}, "neighbours": {"Ca1 and Ca5": "1 Pt at 3.03 to 3.07 Å, 2 Zn at 3.08 to 3.41 Å and 9 Ca at 3.49 to 4.03 Å", "Ca2": "1 Pt at 2.97 Å, 2 Zn at 3.14 Å and 7 Ca at 3.63 to 3.86 Å", "Ca3": "1 Pt at 3.03 Å, 2 Zn at 3.56 and 3.76 Å and 7 Ca at 3.63 to 3.82 Å", "Ca4": "1 Pt at 2.98 Å, 2 Zn at 3.02 Å and 9 Ca at 3.49 to 3.99 Å", "Pt": "8 Ca at 2.97 to 3.07 Å [square antiprism]", "Zn": "8 Ca at 3.02 to 3.76 Å"}, "lowest_mixture_of_other_formulas": [{"formula": "Ca2Zn", "space_group": "I4/mmm", "share_of_atoms": 0.545, "formation_energy_eV_per_atom": -0.171, "structure_is_by_analogy": true}, {"formula": "Ca5Pt", "space_group": "Pnma", "share_of_atoms": 0.327, "formation_energy_eV_per_atom": -0.432, "structure_is_by_analogy": true}, {"formula": "Ca5Pt2", "space_group": "C2/c", "share_of_atoms": 0.127, "formation_energy_eV_per_atom": -0.738, "structure_is_from": "the Materials Project"}], "energy_above_that_mixture_meV_per_atom": 74}, "structure": {"cell": {"a": 8.73, "b": 14.018, "c": 6.614, "beta": 116.66}, "sites": [["Ca", "2a", 0, 0, 0], ["Ca", "2a", 0.3228, 0, 0.6134], ["Ca", "4b", 0.1469, 0.3139, 0.7863], ["Ca", "4b", 0.3843, 0.3753, 0.4085], ["Ca", "4b", 0.4378, 0.1292, 0.1551], ["Pt", "2a", 0.6571, 0, 0.0256], ["Zn", "4b", 0.1875, 0.1909, 0.3414]], "relaxed_in": "r²SCAN", "before_relaxation": {"source": "a calculated one from the Alexandria database", "space_group": "Cm", "cell": {"a": 8.792, "b": 14.129, "c": 6.523, "beta": 116.51}, "sites": [["Ca", "2a", 0, 0, 0], ["Ca", "2a", 0.3234, 0, 0.6114], ["Ca", "4b", 0.1523, 0.3128, 0.7951], ["Ca", "4b", 0.3861, 0.3749, 0.4153], ["Ca", "4b", 0.4392, 0.1276, 0.1585], ["Pt", "2a", 0.6595, 0, 0.0279], ["Zn", "4b", 0.1798, 0.1921, 0.3269]]}}, "notes_on_the_results": {"notes": ["The relaxation ended with a net 0.16 μB in its cell of 11 atoms, which counts as only a trace, so the final run had no spin."]}, "run_times": {"relaxation_and_ground_state": ["The learned potential PET-MAD, first guess at the structure, which DFT may not use (11 atoms): 16 s on 4 vCPUs (Intel Xeon).", "r²SCAN single point, 2 runs (11 atoms): 58 s (96 k-points, light settings) and 95 s (36 k-points, spin-polarised) on 4 vCPUs (Intel Xeon).", "r²SCAN single point, 2 runs (11 atoms): 36 s (240 k-points) and 38 s (96 k-points, spin-polarised, light settings) on 16 vCPUs (Intel Xeon).", "r²SCAN relaxation (11 atoms, 105 k-points, spin-polarised, 5 steps): 2.9 min on 16 vCPUs (Intel Xeon).", "r²SCAN single point with band energies (11 atoms, 150 k-points, bands at 186 k-points): 45 s on 16 vCPUs (Intel Xeon).", "r²SCAN single point with density of states (11 atoms, 48 k-points, 384-point k-mesh for the density of states): 35 s on 16 vCPUs (Intel Xeon).", "r²SCAN+SOC single point with density of states (11 atoms, 48 k-points, 384-point k-mesh for the density of states): 2.8 min on 16 vCPUs (Intel Xeon).", "Together these used 2.4 vCPU-hours."]}}